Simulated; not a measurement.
{"formula": "In7Cr9S24", "space_group": "Cm", "property": "orbital make-up of the electronic states", "method": {"name": "r²SCAN, with Löwdin's projections of the states", "program": "our DFT code", "known_error": "In our tests on 61 crystals, our DFT code and VASP agreed within 0.05 eV on a centre and 1 point on a share nine times in ten, but another choice of orbitals often changes a share by 10 to 60% of itself, and typically moves a centre by 0.1 eV, or by 0.3 for an early metal's d and 0.7 for a metal's p."}, "notes": ["Our DFT code projects the states on free atoms' orbitals, made orthogonal by Löwdin's method, and our own script averages over energy, so counts and shares are approximate.", "A shell's centre is the mean energy of the middle 80% of its filled states, over all its element's atoms, and its marks are the means around their 10% and 90% points. Its count includes its share of the bonds, so a formally empty shell has one too.", "Energies are from the valence-band top, and states are counted down to −17 eV. A shell may have gaps between its marks, so its centre is a mean and needn't be a level. Weight in a distant band can pull a mark far out, and the centre too.", "The shares of the highest filled and the lowest empty state are means over any states that are degenerate with them. Those within 0.3 eV can differ, since a flatter band nearby can outweigh that state.", "The rest of the states lies in shells that aren't named, such as most elements' outer s, or in no orbital, as between the atoms. Most metals' empty p shells aren't projected on, so their neighbours' counts and shares take in part of that weight.", "These states are calculated without spin–orbit coupling, which would split In 5p.", "The remaining notes are on the crystal's structure and ground state.", "r²SCAN can choose the wrong magnetic order, or give one to a crystal that really has none."], "caution": "The crystal's structure or ground state is in some doubt; see the notes after the results.", "values": {"filled_shells": {"In 5s": {"electrons_per_atom": 0.9, "centre_eV": -6.72, "lower_mark_eV": -13.3, "upper_mark_eV": -2.8}, "In 5p": {"electrons_per_atom": 1.5, "centre_eV": null, "lower_mark_eV": null, "upper_mark_eV": -1.8}, "Cr 3d": {"electrons_per_atom": 4.7, "centre_eV": -2.24, "lower_mark_eV": -5.3, "upper_mark_eV": -0.9}, "S 3p": {"electrons_per_atom": 4.7, "centre_eV": -2.93, "lower_mark_eV": -5.3, "upper_mark_eV": -0.9}}, "shares_within_0.3_eV_of_the_valence_band_top_percent": {"S 3p": 72, "Cr 3d": 23, "In 5p": 2, "the rest": 3}, "shares_within_0.3_eV_of_the_conduction_band_bottom_percent": {"Cr 3d": 47, "In 5s": 23, "S 3p": 16, "In 5p": 3, "the rest": 11}, "shares_of_the_highest_filled_state_percent": {"S 3p": 78, "Cr 3d": 18, "In 5p": 2, "the rest": 3}, "shares_of_the_lowest_empty_state_percent": {"Cr 3d": 42, "In 5s": 31, "S 3p": 15, "In 5p": 2, "the rest": 10}}, "structure": {"cell": {"a": 12.611, "b": 22.011, "c": 7.273, "beta": 124.75}, "sites": [["In", "2a", 0, 0, 0], ["In", "2a", 0.2465, 0, 0.7464], ["In", "2a", 0.612, 0, 0.8876], ["In", "4b", 0.245, 0.3329, 0.7427], ["In", "4b", 0.3607, 0.2421, 0.3553], ["Cr", "2a", 0.6253, 0, 0.367], ["Cr", "4b", 0.1271, 0.165, 0.3663], ["Cr", "4b", 0.1273, 0.1659, 0.8798], ["Cr", "4b", 0.3671, 0.0863, 0.3571], ["Cr", "4b", 0.37, 0.4176, 0.3733], ["S", "2a", 0.3671, 0, 0.575], ["S", "2a", 0.3882, 0, 0.1588], ["S", "2a", 0.859, 0, 0.5851], ["S", "2a", 0.8689, 0, 0.1507], ["S", "4b", 0.1029, 0.4236, 0.5941], ["S", "4b", 0.1059, 0.0913, 0.6051], ["S", "4b", 0.1147, 0.2376, 0.1123], ["S", "4b", 0.118, 0.2379, 0.6135], ["S", "4b", 0.1359, 0.0917, 0.1292], ["S", "4b", 0.1405, 0.42, 0.1624], ["S", "4b", 0.3555, 0.1577, 0.5896], ["S", "4b", 0.3559, 0.1591, 0.1071], ["S", "4b", 0.3868, 0.3391, 0.1577], ["S", "4b", 0.3892, 0.3373, 0.6151]], "relaxed_in": "r²SCAN", "starting_structure": "a calculated one from the Materials Project"}, "ground_state": {"method": "r²SCAN", "program": "our DFT code", "energy_above_hull_meV_per_atom": 6, "magnetic_order": "antiferromagnetic"}, "notes_on_the_results": {"notes": ["Part of In 5p lies far down, among the s bands, which pull its lower mark down to −13.3 eV, and can pull its centre too, which comes out at −6.59 eV, so neither is given as a value.", "The remaining notes are on the crystal's structure and ground state.", "Without a U, the gap in r²SCAN of a compound with moments on an open d shell can be several times too narrow."]}, "run_times": {"this_property": ["Our DFT code, r²SCAN single point with density of states (80 atoms, 36 k-points, 144-point k-mesh for the density of states, spin-polarised): 57 min on 16 vCPUs (AMD EPYC)."]}}